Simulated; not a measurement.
{"formula": "Ag2Ga2TeS3", "space_group": "C2", "property": "point defect", "of": {"defect": "Mg on Ga's site"}, "method": {"name": "HSE06 supercell at one k-point, with the atoms held where r²SCAN left them after a search in PBEsol, and corrected for its size", "program": "VASP 6.6.1, with our DFT code for the band gap and the permittivities, and pydefect 0.10.1 for the correction"}, "notes": ["Charges from +1 to −1 were calculated, in a supercell of 48 atoms whose images lie 10.7 Å apart. There, at one mean-value k-point, away from Γ, VASP relaxed ten defect structures with PBEsol, and then, with r²SCAN, the best at each charge that the defect held. A relaxation stops, often at its first step in the second functional, once it is predicted to gain under 4 meV more in the first or 8 meV in the second, and that gain is counted. One that runs out of steps may have up to 50 meV left. The size correction (after Kumagai and Oba) uses a static permittivity of 9.7 to 10.4 by axis.", "Only the nearest neighbours are listed, so longer bonds may be left out.", "The remaining notes are on the crystal's structure and ground state.", "r²SCAN puts Cu's and Ag's filled d levels too high, so such a compound's gap is typically 0.6 to 1.1 eV too narrow, and can close."], "caution": "Some of these results are doubtful; see the notes after them.", "structure": {"cell": {"a": 12.124, "b": 5.797, "c": 6.044, "beta": 117.53}, "sites": [["Ag", "4c", 0.143, 0, 0.8735], ["Ga", "4c", 0.1292, 0.4557, 0.3928], ["Te", "2a", 0, 0.703, 0], ["S", "2b", 0, 0.2462, 0.5], ["S", "4c", 0.2492, 0.7123, 0.7033]], "relaxed_in": "r²SCAN", "starting_structure": "a calculated one, made by putting other elements into a structure from the Materials Project or the Crystallography Open Database and relaxing it with the learned potential PET-OMat"}, "values": {"host_band_gap_eV": 1.92, "stable_charges": [0, -1], "transition_levels": [{"charges": "0/-1", "above_valence_band_eV": null, "below_conduction_band_eV": null}]}, "ground_state": {"method": "r²SCAN", "program": "our DFT code", "energy_above_hull_meV_per_atom": 25, "magnetic_order": "none"}, "notes_on_the_results": {"notes": ["VASP then ran HSE06 on two of the defect's structures and on the perfect cell, with the atoms held. Those are the states that were stable in r²SCAN or might become so, and the hybrid hasn't tested any other charge. The valence-band top is the perfect cell's highest level, moved by r²SCAN's step from its k-point to the true top, and the gap of 1.9 eV is HSE06's by our DFT code. These values leave out spin–orbit coupling, which narrows the ground state's gap by 0.02 eV.", "A carrier is widely spread in the hybrid. In so small a cell its exchange with itself and the size correction then make its level too deep, so that isn't settled. In our tests such acceptors came out 0.15 to 0.35 eV deeper than measured.", "As the Fermi level rises through the gap, the defect's charge goes from 0 to −1. (0/−1) isn't settled, and came out 0.25 eV above the valence-band top and 1.66 eV below the conduction-band bottom. No positive state was found to be stable in the gap.", "Counting from the valence-band top, the study from r²SCAN's energies, in the same gap, has (0/−1) at 0.10 eV.", "At a charge of −1, it has 3 S at 2.41 Å and 1 Te at 2.74 Å, where Ga had 3 S at 2.30 Å and 1 Te at 2.59 Å. At a charge of 0, with one unpaired electron and 35% of the atoms' spin on one Te and one Ag, it has 3 S at 2.41 Å and 1 Te at 2.77 Å, where Ga had 3 S at 2.30 Å and 1 Te at 2.59 Å.", "At a charge of 0 a carrier has a wide orbital, which in so small a cell gains up to 0.12 eV too much by exchange with itself, so it may be bound that much less.", "At a charge of 0 at least one starting structure didn't settle, or rearranged the whole cell, and is left out."], "on_the_method": {"known_error": "Only two deep acceptors' levels were checked, which were 0.06 and 0.13 eV deeper than measured."}}, "run_times": {"this_property": ["Our DFT code, r²SCAN single point (8 atoms, 60 k-points): 7 s on 4 vCPUs (Intel Xeon).", "Our DFT code, HSE06 single point with band energies (8 atoms, 75 k-points, bands at 3 k-points): 1.9 min on 16 vCPUs (Intel Xeon).", "Our DFT code, r²SCAN single point with band energies (8 atoms, 5×5×5 k-mesh, bands at 4 k-points): 16 s on 4 vCPUs (Intel Xeon).", "Our DFT code, r²SCAN DFPT Γ-point phonons, permittivity and Born charges with their ground state (8 atoms, 120 k-points, 8×8×8 k-mesh for the density and further k-points of its own for the field's response): 99 s on 16 vCPUs (AMD EPYC).", "pydefect, finite-size charge corrections, 10 runs: 2 to 4 s each on 4 vCPUs, summing to 29 s.", "Its runs, timed or not, include those on the perfect crystal, and the semilocal search for the defect's structures."]}}